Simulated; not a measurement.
{"formula": "Y4Sc3S8", "space_group": "C2/m", "property": "electric field gradients and quadrupole couplings", "method": {"name": "r²SCAN", "program": "dft", "known_error": "In our tests on 74 crystals, 83 quadrupole couplings of various elements lay typically 10% from the measured ones, and within 25% four times in five, though small ones can be far off."}, "caution": "Some of these results are doubtful; see the notes after them.", "values": {"sites": null}, "structure": {"cell": {"a": 10.773, "b": 10.768, "c": 7.582, "beta": 134.7}, "sites": [["Y", "2a", 0, 0, 0], ["Y", "2d", 0, 0.5, 0.5], ["Y", "4e", 0.25, 0.25, 0], ["Sc", "2c", 0, 0, 0.5], ["Sc", "4f", 0.25, 0.25, 0.5], ["S", "4g", 0, 0.2533, 0], ["S", "4h", 0, 0.2449, 0.5], ["S", "4i", 0.248, 0, 0.5066], ["S", "4i", 0.2478, 0, 0.9894]], "relaxed_in": "r²SCAN", "starting_structure": "a calculated one from the Alexandria database"}, "ground_state": {"method": "r²SCAN", "program": "dft", "energy_above_hull_meV_per_atom": 39, "magnetic_order": "none"}, "notes_on_the_results": {"notes": ["The gradients are for atoms at rest. Vzz is the tensor's principal value of largest size, in 10²¹ V/m², and η its asymmetry. C_Q is the size of eQVzz/h, for ⁴⁵Sc, which has spin 7/2 and Q = −220 mb (Stone, IAEA, INDC(NDS)-0833, 2021). A site's number counts its element's sites in the structure's order. None is given as a value, since a gradient at Sc didn't settle.", "At Sc1, Vzz = −0.35 at 44° to its shortest bond (to S) and η = 0.18, so ⁴⁵Sc has C_Q = 1.85 MHz and its highest NQR line at 0.394 MHz. A coarser mesh of k-points changes it by 21%.", "The gradient at Sc2 didn't settle, since its Vzz of about −0.19 changes by 0.08 on a coarser mesh of k-points.", "Vzz at other sites: Y1 +0.31, Y2 +0.52, Y3 +1.01, S1 +3.16, S2 −1.90 (with η = 0.90, so of unsure sign), S3 −2.85, S4 +1.93.", "At another element's site that isn't called unsure, a coarser mesh of k-points may change the gradient by up to a quarter, or by 0.04 × 10²¹ V/m² where it is small."]}, "run_times": {"this_property": ["r²SCAN single point with electric field gradients, 2 runs (15 atoms): 14 s (300 k-points) and 19 s (576 k-points) on 16 vCPUs (AMD EPYC)."]}}